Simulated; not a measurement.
{"defect": "N in place of O", "place": "9.2 Å from the electrode's outer plane at interface 1, in the amorphous SiO₂", "stack": "amorphous SiO₂ between W(110) electrodes with 1.8 more O per nm²", "series": ["N in place of O, in a stack of amorphous SiO₂ between W(110) electrodes with 1.8 more O per nm², by its depth", "Impurities in place of O in the middle of the oxide, in a stack of amorphous SiO₂ between W(110) electrodes with 1.8 more O per nm², by the element", "N in place of O in the middle of the oxide, for amorphous SiO₂ between electrodes, by the electrode"], "model": "The clean cell has 210 atoms and an area of 114 Å², with sides of 10.4 and 11.0 Å. It repeats the electrode and the oxide with no vacuum, so it's a shorted capacitor with two interfaces, whose outer planes of metal are 19.6 Å apart. The electrode is 5 atomic planes of bcc W(110). It has r²SCAN's lattice. The oxide has 2 O atoms beyond its formula for each interface. The learned potential PET-MAD melted the oxide and cooled it over 19 ps to its bulk's density, with springs that kept the electrode whole, the silica fully bonded and the layers from mixing. r²SCAN took the lowest of 2 such stacks, tried 28 local disturbances on it (none of the last round lowered it by over 0.06 eV), and relaxed its atoms and period. It is one model, and a real interface has many structures. A barrier comes from a straight line through the oxide's inner potentials, extended towards the metal, though in a glass they can bend. ", "method": "Plane-wave PAW DFT, with waves that fade out about a cutoff of 510 eV and end at 561, a shifted 2×2×1 k-mesh and 0.2 eV of Gaussian smearing, extrapolated to none. The meta-GGA r²SCAN and the screened hybrid HSE06 each relaxed all the atoms, and the meta-GGA LAK is a single point on r²SCAN's structures. Each functional's last run had a search for lower electronic states, and a free spin unless a note says otherwise. A hybrid gives the oxide the widest gap of these, and is the least suited to the metal. The learned potential PET-MAD relaxed 14 starts at this site. r²SCAN relaxed 2 of the resulting forms, and then the lowest with its ions moved as for a higher and a lower charge. HSE06 began from r²SCAN's lowest, from any near rival of another charge, and with those moves if a level lay near the Fermi level. Before r²SCAN's lowest form was chosen, another learned potential relaxed 64 distortions of the best so far, which gave no new form to try. The lattice is the clean stack's. Every formation energy includes r²SCAN's step to a 4×4×1 mesh, which is +0.00 eV. The oxide's band edges are its bulk's in the same functional, lined up by the potential at its inner atoms. A glass's lie in the tails of its bands. The cell is neutral, so any charge on the defect comes from the electrodes, whose Fermi level sets it. Every value is for this cell's 8.8 × 10¹³ defects per cm², with no correction to a lone defect. Inside the oxide that density favours smaller charges, lowers a positive defect's levels and raises a negative one's. No value has vibrations or temperature.", "known_errors": "Against 10 measured barriers for electrons, in stacks with stoichiometric interfaces, HSE06 was 1.34 eV off on average (42% of their size), mostly too low. That failed our check, as it did no better between like cases than predicting no change. Against 8 measured barriers for electrons, in stacks with oxidised interfaces, HSE06 was 0.80 eV off on average (25% of their size), mostly too low. That failed our check, as it did no better between like cases than predicting no change. A defect's shift of the barrier had the measured sign in 9 of 9 cases in HSE06, as a median over sites, though 7 of those medians were under 0.1 eV. No formation energy or size of a shift was checked. Where this model's barriers differ from a real gate's, a defect inside the oxide can take another charge there, and its energy differs by about its charge times that. In r²SCAN, doubling the cell's area (at one k-point) lowered the formation energies of charged defects inside the oxide by 0.07 to 0.21 eV in HfO₂ (four cases, averaging 3.5% of their mean size) and by 0.4 to 0.5 eV in SiO₂ (three, 23%). It moved two in amorphous Al₂O₃ by −0.1 and +0.7 eV, the second of which had rebuilt the small cell's glass, and two at an interface by up to 0.06 eV. A harder search, from other random starts, agreed within 0.02 eV in 22 of 23 sampled cases, and lowered one O vacancy in a glass by 1.4 eV (23%). Both used only PET-MAD. Further starts from another learned potential lowered 5 of 50 cases by over 0.1 eV, by a median of 0.4 eV (19%) and up to 4.8, and the method says whether this case had those. No search annealed, so a lower form can still be missed, above all in a glass.", "notes": ["By a continuum model that is good to about a factor of two, with a charge of −1 its periodic copies raise the formation energy by roughly 0.3 eV, against a lone defect's between the same electrodes.", "In LAK the program warned that some Bader basins are unstable, as they can be in a metal, so those atoms' charges are less sure."], "conventions": "A formation energy exchanges atoms with N₂ molecules and O₂ molecules. Edges and peaks count from the Fermi level, and the near atoms' places from the defect, with z rising through the oxide from interface 1 to 2. The barrier runs from the Fermi level to the oxide's conduction edge, and HSE06's is for its own relaxed stack. The bands' shift fades towards a far electrode because the two are shorted. A peak is one in the density of Kohn–Sham states on the oxide's atoms near the defect, between −5 and +2.8 eV, and isn't a charge transition level. An orbital of both spins that lay wholly on those atoms would count as two states. The defect's charge state counts from the clean site, and is inferred from the count of electrons, the spin and the electrode's gain of Bader electrons, where those agree. Other charge states are given if they were found within 0.7 eV in r²SCAN, or 0.35 in HSE06. The electrode's gain is a tenth to four fifths of the charge, since the oxide's polarisation offsets part of it, and its outer layer can take part.", "the_site_in_the_clean_stack_in_r²SCAN": [{"atom": "O177", "bonds_angstrom": ["Si 1.61", "Si 1.62"], "bader_charge": -1.68}], "formation_energy_eV": {"HSE06": 4.57, "LAK": 4.43, "r²SCAN": 4.47}, "inferred_charge_state": {"HSE06": "−1", "LAK": "−1", "r²SCAN": "−1"}, "electron_barrier_of_the_clean_interface_eV": {"HSE06": 2.77, "LAK": 2.27, "r²SCAN": 2.51}, "agreement_of_the_functionals": {"formation_energy": "the same sign in all, with a spread of 0.14 eV, or 3% of its mean size"}, "relaxed_structure": {"HSE06": {"bonds_angstrom": {"N211": {"Si150": 1.61, "Si111": 1.62}}, "largest_move_of_a_host_atom_angstrom": {"within 5 Å": 0.22, "beyond": 0.12}, "near_atoms_angstrom": {"N211": [0.0, 0.0, 0.0], "Si150": [-0.68, 1.46, -0.14], "Si111": [0.38, -0.8, 1.36], "O117": [-0.59, -2.13, 1.42], "O175": [-0.75, 1.91, -1.75], "O136": [0.18, 2.62, 0.65], "O153": [0.14, 0.04, 2.77], "O181": [1.92, -1.41, 1.48], "O124": [-2.24, 1.71, 0.39], "Si96": [-1.13, -2.8, 0.05], "O154": [0.09, -2.94, -1.02], "O199": [-2.42, -2.15, -0.67], "Si135": [-1.22, 1.45, -3.18], "O208": [-0.83, -0.05, -3.65], "Si205": [1.23, -2.92, -2.14], "O127": [0.99, -1.83, -3.29], "O156": [2.73, -2.57, -1.66]}}, "r²SCAN": {"bonds_angstrom": {"N211": {"Si150": 1.62, "Si111": 1.63}}, "largest_move_of_a_host_atom_angstrom": {"within 5 Å": 0.26, "beyond": 0.12}}}, "electrons": {"HSE06": {"oxide_edges_nearest_the_defect_in_the_clean_stack_eV": {"valence": -4.67, "conduction": 2.81}, "those_edges_as_the_layer_of_defects_shifts_them_eV": {"valence": -3.5, "conduction": 3.98}, "peaks_that_it_adds_in_that_gap": [{"eV": -1.26, "state": "filled", "states_on_the_near_atoms": 2.0, "mostly_on": ["N211"]}, {"eV": -0.81, "state": "filled", "states_on_the_near_atoms": 2.0, "mostly_on": ["N211"]}], "bader_electrons_gained_by_the_electrode": -0.43, "bader_charges": {"N211": -2.32, "Si150": 3.29, "Si111": 3.29}, "their_changes_from_the_clean_stack": {"Si150": -0.06, "Si111": -0.05}, "spin_on_the_near_atoms_muB": 0.0, "shift_of_the_oxide's_bands_eV_by_distance_from_that_interface": {"4 Å": 0.36, "6 Å": 0.93, "10 Å": 1.27, "13 Å": 0.86, "16 Å": 0.42}}, "LAK": {"oxide_edges_nearest_the_defect_in_the_clean_stack_eV": {"valence": -3.92, "conduction": 2.3}, "those_edges_as_the_layer_of_defects_shifts_them_eV": {"valence": -2.79, "conduction": 3.43}, "peaks_that_it_adds_in_that_gap": [{"eV": -0.79, "state": "filled", "states_on_the_near_atoms": 2.0, "mostly_on": ["N211"]}, {"eV": -0.32, "state": "filled", "states_on_the_near_atoms": 2.0, "mostly_on": ["N211"]}], "bader_electrons_gained_by_the_electrode": -0.4, "bader_charges": {"N211": -2.36, "Si150": 3.34, "Si111": 3.35}, "their_changes_from_the_clean_stack": {"Si150": -0.05, "Si111": -0.05}, "spin_on_the_near_atoms_muB": 0.0, "shift_of_the_oxide's_bands_eV_by_distance_from_that_interface": {"4 Å": 0.34, "6 Å": 0.89, "10 Å": 1.23, "13 Å": 0.83, "16 Å": 0.41}}, "r²SCAN": {"oxide_edges_nearest_the_defect_in_the_clean_stack_eV": {"valence": -3.83, "conduction": 2.54}, "those_edges_as_the_layer_of_defects_shifts_them_eV": {"valence": -2.72, "conduction": 3.65}, "peaks_that_it_adds_in_that_gap": [{"eV": -0.74, "state": "filled", "states_on_the_near_atoms": 2.0, "mostly_on": ["N211"]}, {"eV": -0.3, "state": "filled", "states_on_the_near_atoms": 2.0, "mostly_on": ["N211"]}], "bader_electrons_gained_by_the_electrode": -0.38, "bader_charges": {"N211": -2.32, "Si150": 3.31, "Si111": 3.31}, "their_changes_from_the_clean_stack": {"Si150": -0.05, "Si111": -0.05}, "spin_on_the_near_atoms_muB": 0.0, "shift_of_the_oxide's_bands_eV_by_distance_from_that_interface": {"4 Å": 0.33, "6 Å": 0.87, "10 Å": 1.21, "13 Å": 0.82, "16 Å": 0.4}}}, "run_times": ["search of the defect's forms with the learned potential PET-MAD (210 atoms): 110 s on 16 vCPUs (Intel Xeon).", "relaxation with r²SCAN (210 atoms): 64 s on 16 vCPUs (AMD EPYC).", "single point with r²SCAN, 4 runs (210 atoms): 213 to 832 s each on 32 vCPUs (AMD EPYC, AMD EPYC 9755).", "relaxation with r²SCAN, 4 runs (210 atoms): 409 to 1,037 s each on 32 vCPUs (AMD EPYC, AMD EPYC 9755, Intel Xeon).", "relaxations with a learned potential, and not DFT (210 atoms): 10 s on one shared H100.", "single point with HSE06, 2 runs (210 atoms): 118 to 126 s each on one H200.", "relaxation with HSE06 (210 atoms): 37 s on one H200.", "relaxation with HSE06, 2 runs (210 atoms): 1,695 to 3,084 s each on 60 vCPUs (AMD EPYC).", "single point with HSE06 (210 atoms): 163 s on one H100.", "single point with LAK, 2 runs (210 atoms): 445 to 1,492 s each on 32 vCPUs (AMD EPYC, AMD EPYC 9755)."]}